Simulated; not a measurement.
{"formula": "SnSeS", "space_group": "P3m1", "property": "Seebeck coefficient against doping and temperature", "of": {"carriers": "electrons"}, "method": {"name": "Boltzmann equation at a constant relaxation time, on r²SCAN's bands with spin–orbit coupling and without rVV10", "program": "The DFT code and BoltzTraP2 26.3.1", "known_error": "In our only tests with gaps over 1 eV in r²SCAN, on three oxides and TiCoSb, whose gaps reach 2.2 eV, it fell short of all 14 measured coefficients, typically by a third."}, "notes": ["BoltzTraP2 interpolated the bands from 451 k-points that symmetry leaves distinct, and misses further points near the edges by about 2 meV.", "Each mass is that of one parabolic band with as many electrons and the same conductivity or Seebeck coefficient. Those are of the electrons alone, and count the undoped crystal's own among them.", "The values without an axis are for grains of all orientations side by side.", "While one sign of carrier conducts, the coefficient depends on how the relaxation time changes with energy, and not on its length. The second set of values has scattering in proportion to the density of states, which in doped crystals missed measurements by more, nearly always falling short, and sometimes had the wrong sign.", "The highest power factor is sought among the dopings of 10¹⁷ to 10²¹ per cm³ that give the coefficient the carriers' own sign, and leave the Fermi level within 0.5 eV of the gap.", "Doping only moves the Fermi level in the static crystal's bands, which is crude at 10²¹ per cm³. Phonon drag and polarons are left out, and whether the crystal can be so doped or so heated isn't calculated.", "The remaining notes are on the crystal's structure and ground state.", "The gap in r²SCAN+rVV10 is typically 20 to 30% too narrow, by our tests.", "With spin–orbit coupling a gap in r²SCAN+rVV10 is usually too narrow, so it needn't be nearer the real one than the gap without."], "caution": "Some of these results are doubtful; see the notes after them.", "structure": {"cell": {"a": 3.744, "c": 6.097}, "sites": [["Sn", "1a", 0, 0, 0], ["Se", "1b", "1/3", "2/3", 0.2611], ["S", "1c", "2/3", "1/3", 0.7624]], "relaxed_in": "r²SCAN+rVV10", "starting_structure": "a calculated one from the Materials Project"}, "values": {"net_doping_per_cm3": [1e+18, 1e+19, 1e+20, 1e+21], "seebeck_coefficient_microvolt_per_K": {"300 K": [-548, -351, -167, -42], "600 K": [-636, -438, -244, -81], "900 K": [-639, -487, -291, -114]}, "seebeck_coefficient_with_scattering_by_density_of_states_microvolt_per_K": {"300 K": [-490, -295, -124, -25], "600 K": [-588, -391, -202, -51], "900 K": [-616, -442, -248, -77]}, "seebeck_coefficient_by_axis_microvolt_per_K": {"a": {"300 K": [-552, -355, -171, -44], "600 K": [-641, -443, -249, -85], "900 K": [-646, -492, -296, -118]}, "c": {"300 K": [-530, -333, -149, -32], "600 K": [-613, -415, -222, -58], "900 K": [-604, -458, -263, -82]}}, "conductivity_over_relaxation_time_1e18_per_ohm_m_s": {"300 K": [0.068, 0.67, 6.6, 57], "600 K": [0.063, 0.63, 6.2, 55], "900 K": [0.066, 0.59, 5.8, 53]}, "conductivity_over_relaxation_time_by_axis_1e18_per_ohm_m_s": {"a": {"300 K": [0.081, 0.81, 8.1, 74], "600 K": [0.079, 0.79, 7.8, 72], "900 K": [0.084, 0.76, 7.5, 70]}, "c": {"300 K": [0.04, 0.4, 3.6, 22], "600 K": [0.032, 0.31, 3.0, 21], "900 K": [0.03, 0.26, 2.5, 18]}}, "undoped_seebeck_coefficient_microvolt_per_K": {"600 K": -571, "900 K": -423}, "undoped_seebeck_coefficient_with_scattering_by_density_of_states_microvolt_per_K": {"600 K": -708, "900 K": -571}, "undoped_seebeck_coefficient_by_axis_microvolt_per_K": {"a": {"600 K": -552, "900 K": -439}, "c": {"600 K": -672, "900 K": -339}}, "undoped_conductivity_over_relaxation_time_1e18_per_ohm_m_s": {"600 K": 0.00034, "900 K": 0.024}, "undoped_conductivity_over_relaxation_time_by_axis_1e18_per_ohm_m_s": {"a": {"600 K": 0.00044, "900 K": 0.031}, "c": {"600 K": 0.00016, "900 K": 0.011}}, "undoped_carriers_of_each_sign_per_cm3": {"600 K": 4200000000000000.0, "900 K": 3.2e+17}, "fermi_level_above_the_conduction_band_bottom_eV": {"300 K": [-0.1, -0.04, 0.04, 0.23], "600 K": [-0.25, -0.13, 0.0, 0.22], "900 K": [-0.42, -0.25, -0.06, 0.2]}, "conductivity_mass_in_electron_masses": {"300 K": [0.42, 0.42, 0.43, 0.5], "600 K": [0.45, 0.45, 0.46, 0.51], "900 K": [0.48, 0.48, 0.48, 0.53]}, "seebeck_mass_in_electron_masses": {"300 K": [1.5, 1.5, 1.5, 1.4], "600 K": [1.5, 1.5, 1.5, 1.4], "900 K": [1.5, 1.5, 1.5, 1.4]}, "highest_power_factor_over_relaxation_time_1e10_W_per_m_K2_s": {"300 K": 19, "600 K": 46, "900 K": 74}, "doping_at_that_power_factor_per_cm3": {"300 K": 2e+20, "600 K": 3e+20, "900 K": 5e+20}, "seebeck_coefficient_at_that_power_factor_microvolt_per_K": {"300 K": -136, "600 K": -152, "900 K": -157}, "gap_of_these_bands_eV": 1.1}, "ground_state": {"method": "r²SCAN+rVV10", "program": "dft", "energy_above_hull_meV_per_atom": 14, "magnetic_order": "none"}, "notes_on_the_results": {"notes": ["The undoped crystal's own electrons and holes change the coefficient by 10 μV/K or more up to 10¹⁸ per cm³ at 900 K, and the second set's often at heavier doping and lower temperature too. Those values hang on the gap, and on giving electrons and holes the same relaxation time. r²SCAN usually makes a gap too narrow. HSE06 gives these bands a gap of 1.48 eV.", "The bands have a gap of 1.10 eV, against a gap of 1.22 eV without spin–orbit coupling.", "Within 0.3 eV of their bottom, the conduction bands have minima at a point near k = (0, 0.45, 0.33) (6 valleys). Here k is in the reciprocal axes of the conventional cell. Valleys with a barrier of under 15 meV between them count as one.", "The undoped values hang on the gap, and the coefficient above all on the assumption that electrons and holes have the same relaxation time. At 600 K they hold only for a perfect crystal, since a real one's defects can outnumber so few carriers. At 600 K the coefficient can be tens of μV/K off, since the sums count no state over 18 kT from the Fermi level. At 300 K the gap is too wide for the sums to give them.", "The remaining notes are on the crystal's structure and ground state.", "Another structure of this formula, one from OQMD in space group Pmn2_1, lies 9 meV per atom below the crystal."]}, "run_times": {"this_property": ["r²SCAN single point, 2 runs (3 atoms): 6 s (144 k-points) and 11 s (600 k-points) on 4 vCPUs (AMD EPYC).", "r²SCAN single point with band energies, 3 runs (3 atoms, 144 k-points): from 6 s (bands at 35 k-points) to 8 s (bands at 127 k-points) on 4 vCPUs (AMD EPYC), summing to 20 s.", "r²SCAN+SOC single point with band energies (3 atoms, 144 k-points, bands at 72 k-points): 7 s on 4 vCPUs (AMD EPYC).", "r²SCAN+SOC single point with band energies, 2 runs (3 atoms, 144 k-points): 10 s (bands at 200 k-points) and 10 s (bands at 219 k-points) on 16 vCPUs (AMD EPYC).", "BoltzTraP2, band interpolation and Boltzmann transport (3 atoms, 12 bands, 451 irreducible k-points): 13 s on 4 vCPUs (Intel Xeon).", "BoltzTraP2, band interpolation and search for valleys (3 atoms, 12 bands, 451 irreducible k-points): 6 s on 4 vCPUs (Intel Xeon).", "Together these used 9.5 vCPU-minutes."]}}